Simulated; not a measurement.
{"formula": "C14H12FeN2O6", "space_group": "C2/c", "property": "effective masses", "method": {"name": "r²SCAN+rVV10 without spin–orbit coupling or phonons, as the bare bands' conductivity masses, averaged over each edge's carriers at 300 K", "program": "The DFT code and BoltzTraP2 26.3.1"}, "notes": ["The layers lie in the bc plane.", "A carrier's mass is the harmonic mean over directions.", "The distance to the next band is the least at one k-point, among the states within 0.1 eV of the edge.", "The masses are averaged over magnetic domains.", "The moments are held in their order, which a real crystal may have lost at 300 K. Another order, even of nearly the same energy, can halve or double a heavy mass.", "Values are capped at 50 mₑ. A heavier mass is only rough, and the interpolation's noise can make it far too light.", "The remaining notes are on the crystal's structure and ground state.", "Without a U, the gap in r²SCAN+rVV10 of a compound with moments on an open d shell can be several times too narrow.", "r²SCAN+rVV10 can choose the wrong magnetic order, or give one to a crystal that really has none."], "caution": "Some of these results are doubtful; see the notes after them.", "structure": {"cell": {"a": 21.542, "b": 4.922, "c": 12.485, "beta": 92.19}, "sites": [["N", "8f", 0.0922, 0.0598, 0.4307], ["H", "8f", 0.057, 0.3706, 0.3371], ["H", "8f", 0.0897, 0.2766, 0.7563], ["H", "8f", 0.1233, 0.2241, 0.6317], ["H", "8f", 0.1358, 0.2472, 0.0177], ["H", "8f", 0.2329, 0.23, 0.9154], ["H", "8f", 0.2413, 0.1063, 0.2675], ["Fe", "4a", 0, 0, 0], ["C", "8f", 0.0482, 0.5055, 0.627], ["C", "8f", 0.0967, 0.2406, 0.351], ["C", "8f", 0.1048, 0.3792, 0.684], ["C", "8f", 0.1408, 0.1051, 0.9526], ["C", "8f", 0.1491, 0.2614, 0.2898], ["C", "8f", 0.1949, 0.0926, 0.8959], ["C", "8f", 0.1997, 0.0926, 0.3131], ["O", "8f", 0.0062, 0.3411, 0.5988], ["O", "8f", 0.0461, 0.2405, 0.1147], ["O", "8f", 0.1546, 0.4376, 0.2074]], "relaxed_in": "r²SCAN+rVV10", "starting_structure": "a measured one from the Crystallography Open Database"}, "values": {"electron_mass_mₑ": 6.4, "electron_masses_by_direction_mₑ": {"along b": 4.8, "at 2° from [10−1]": 5.2, "at 28° from [101]": 14}, "electron_mass_within_layers_mₑ": 6.4, "electron_density_of_states_mass_mₑ": 6.6, "effective_density_of_conduction_states_at_300_K_per_cm3": 4.3e+20, "distance_to_the_next_conduction_band_of_its_spin_eV": 0.0, "hole_mass_mₑ": "over 50", "hole_masses_by_direction_mₑ": {"at 14° from [10−1]": "over 50", "at 16° from [101]": "over 50", "along b": "over 50"}, "hole_mass_within_layers_mₑ": "over 50", "hole_density_of_states_mass_mₑ": 17, "effective_density_of_valence_states_at_300_K_per_cm3": 1.8e+21, "distance_to_the_next_valence_band_of_its_spin_eV": 0.0}, "ground_state": {"method": "r²SCAN+rVV10", "program": "dft", "energy_above_hull_meV_per_atom": 247, "magnetic_order": "antiferromagnetic"}, "notes_on_the_results": {"notes": ["Holes: 67 mₑ at 14° from [10−1], 310 at 16° from [101] and 640 along b, with a harmonic mean of 150. Within the layers the mass runs from 110 mₑ along c to 640 along b, with a harmonic mean of 190. Their density-of-states mass, with all bands and valleys, is 17.2 mₑ. At the edge's own wavevector, the next band of its spin lies 0.03 eV lower. Among the states within 0.1 eV of the edge, that vertical distance falls to zero.", "The gap of these bands, 1.11 eV, is well under HSE06's, 2.55, but HSE06 can overstate the gaps of such compounds, so either may be the nearer.", "The magnetic cell is twice as large as the crystal's primitive cell. That folds the bands, so the next band can be the same one, brought from another wavevector."], "on_the_method": {"known_error": "We have no test on magnets or on bands as narrow as its electrons' and holes', whose masses depend strongly on the functional, and whose real carriers often hop as small polarons."}}, "run_times": {"this_property": ["r²SCAN+rVV10 single point with band energies, 6 runs (140 atoms, 40 k-points, spin-polarised): from 2.3 min (bands at 1 k-point) to 14 min (bands at 320 k-points) on 16 vCPUs (AMD EPYC), summing to 47 min.", "BoltzTraP2, band interpolation and Boltzmann transport (140 atoms, 28 bands, 267 irreducible k-points): 5 s on 4 vCPUs (AMD EPYC).", "Together these used 13 vCPU-hours."]}}